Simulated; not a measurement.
{"formula": "Sr2MnMoN4", "space_group": "Pmmn", "property": "band gap", "method": {"name": "HSE06, without phonons or spin–orbit coupling", "program": "dft", "known_error": "In our tests on 44 magnetic insulators of 3d metals, HSE06 missed the measured gap, mostly an edge of absorption, by 0.7 eV on average, and was usually too wide."}, "notes": ["HSE06's band edges were sought on its k-mesh, at points where the ground state's bands lie at or near their edges, and where its own levels pointed to a narrower gap. So a place that symmetry doesn't fix is usually taken from those bands, and is only rough.", "Coordinates of k are in the reciprocal axes of the conventional cell.", "The remaining notes are on the crystal's structure and ground state.", "r²SCAN can choose the wrong magnetic order, or give one to a crystal that really has none."], "caution": "The crystal's structure or ground state is in some doubt; see the notes after the results.", "values": {"band_gap_eV": 1.73, "gap_type": "indirect", "valence_top_at": "near k = (0.24, 0.5, 0.5)", "conduction_bottom_at": "near k = (0, 0, 0.21)", "least_direct_gap_eV": 2.2, "least_direct_gap_at": "zone-boundary point k = (0, 0.5, 0)"}, "structure": {"origin_choice": 2, "cell": {"a": 5.84, "b": 7.104, "c": 6.126}, "sites": [["Sr", "4e", 0.25, 0.0012, 0.2422], ["Mn", "2a", 0.25, 0.25, 0.7791], ["Mo", "2b", 0.25, 0.75, 0.8034], ["N", "4e", 0.25, 0.52, 0.6521], ["N", "4f", 0.5017, 0.25, 0.0083]], "relaxed_in": "r²SCAN", "starting_structure": "a calculated one from the Alexandria database"}, "ground_state": {"method": "r²SCAN", "program": "dft", "energy_above_hull_meV_per_atom": 20, "band_gap_eV": 0.79, "magnetic_order": "antiferromagnetic"}, "notes_on_the_results": {"notes": ["The remaining notes are on the crystal's structure and ground state.", "In rougher runs, whose k-points may differ, another magnetic order lies only 2.6 meV per Mn above the one that is given, and has a gap in r²SCAN that is about 0.4 eV wider."]}, "run_times": {"this_property": ["HSE06 single point with band energies (16 atoms, 36 k-points, bands at 9 k-points, spin-polarised): 50 s on 16 vCPUs (AMD EPYC)."]}}